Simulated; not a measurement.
{"formula": "MgSnN2", "space_group": "Pna2_1", "property": "point defect", "of": {"defect": "C on N's site", "site": ["N", "4a", 0.0788, 0.6221, 0.382]}, "method": {"name": "r²SCAN supercell at one k-point, searched from several starting structures in PBEsol, corrected for its size, and set against HSE06's band edges", "program": "VASP 6.6.1, with our DFT code for the band edges and the permittivity, and pydefect 0.10.1 for the correction", "known_error": "Twenty-four acceptors' levels were 0.26 eV from measured ones on average, and mostly too deep; formation energies were 0.5 eV off for Schottky and Frenkel pairs, nearly all in halides, and a like calculation of neutral oxygen vacancies was 0.8 eV off."}, "notes": ["The remaining notes are on the crystal's structure and ground state.", "The gap in r²SCAN is typically 20 to 30% too narrow, by our tests."], "caution": "Some of these results are doubtful; see the notes after them.", "structure": {"cell": {"a": 5.913, "b": 6.878, "c": 5.477}, "sites": [["Mg", "4a", 0.0831, 0.1246, 0], ["Sn", "4a", 0.0834, 0.6257, 0.0029], ["N", "4a", 0.0788, 0.6221, 0.382], ["N", "4a", 0.0852, 0.1276, 0.3843]], "relaxed_in": "r²SCAN", "starting_structure": "a calculated one from the Materials Project"}, "values": {"host_band_gap_eV": 2.27, "stable_charges": null, "transition_levels": [{"charges": "+3/+1", "above_valence_band_eV": null, "below_conduction_band_eV": null}, {"charges": "+1/0", "above_valence_band_eV": null, "below_conduction_band_eV": null}, {"charges": "0/-1", "above_valence_band_eV": 1.65, "below_conduction_band_eV": 0.62}], "formation_energy_with_fermi_level_at_valence_band_top_eV": {"+3": null, "+2": 4.55, "+1": null, "0": 4.27, "-1": 5.92}, "formation_energy_with_fermi_level_in_mid_gap_eV": 4.27, "growth_for_these_energies": {"chemical_potentials_from_elements_at_0_K_eV": {"C": -1.01, "N": -0.35}, "in_equilibrium_with": ["elemental Sn", "solid Mg₃N₂ from the Materials Project", "solid MgCN₂ from the Materials Project"]}, "unpaired_electrons": {"+3": null, "+1": null, "0": 1, "-1": 0}, "capture_of_a_carrier": {"charge_before": -1, "captures": "hole", "zero_phonon_line_eV": 1.65, "relaxation_energy_eV": 0.43, "mean_phonon_energy_meV": 53, "huang_rhys_factor": null, "classical_barrier_to_nonradiative_capture_eV": null, "emission_peak_if_radiative_eV": 1.22, "emission_width_at_300_K_eV": 0.41}}, "ground_state": {"method": "r²SCAN", "program": "our DFT code", "energy_above_hull_meV_per_atom": 0, "magnetic_order": "none"}, "notes_on_the_results": {"notes": ["Charges from +3 to −1 were calculated, in a supercell of 64 atoms whose images lie 10.6 Å apart. There, at one mean-value k-point, away from Γ, VASP relaxed 16 defect structures with PBEsol, and then, with r²SCAN, the best at each charge that the defect held. A relaxation stops, often at its first step in the second functional, once it is predicted to gain under 4 meV more in the first or 8 meV in the second, and that gain is counted. One that runs out of steps may have up to 50 meV left. The size correction (after Kumagai and Oba) uses a static permittivity of 8.8 to 10.4 by axis. Of two sites it is on the one that is lowest at a charge of −1, by 0.01 eV in PBEsol. Its other charges were started only there, and on another site its levels may differ.", "Aligned by the mean electrostatic potential, HSE06's valence-band top lies 0.54 eV below r²SCAN's, and its conduction-band bottom 0.13 eV above r²SCAN's, whose gap is 1.59 eV with the supercell's settings. These values leave out spin–orbit coupling, which hardly changes the ground state's gap. Unless it is said below, a deep level stays put while those edges move, so its depth changes by that edge's shift.", "At a charge of −1, it has 2 Sn at 2.07 Å and 2 Mg at 2.12 Å, where N had 2 Sn at 2.07 Å and 2 Mg at 2.10 Å. At a charge of 0, with one unpaired electron and 63% of the atoms' spin on one C, it has 2 Sn at 2.11 Å and 2 Mg at 2.19 Å, where N had 2 Sn at 2.07 Å and 2 Mg at 2.10 Å. At a charge of +1, with two unpaired electrons and 51% of the atoms' spin on one C, it has 2 Sn at 2.14 to 2.17 Å and 2 Mg at 2.27 Å, where N had 2 Sn at 2.07 Å and 2 Mg at 2.10 Å. At a charge of +3, it has 1 N at 1.31 Å and 2 Sn at 2.20 Å, where N had 2 Sn at 2.07 Å and 2 Mg at 2.10 Å (of which 2 Mg are now 2.83 to 3.06 Å away), and lies 1.0 Å off the site, and one N atom has moved 1.1 Å towards the defect's site.", "By these energies the crystal can't form from N₂ at 1000 K and 1 bar (−1.03 eV for N), so the growth that needs the least of that gas is taken, whether or not it is the best.", "At a charge of −1 the defect can capture a hole from the valence-band top, which frees 1.65 eV. The atoms then move, by 1.6 amu^½ Å in mass-weighted distance, and give 0.43 eV to phonons, so the emission peaks at 1.22 eV. Of that relaxation, 0.15 eV is the correction for the cell's size, mostly for the ions' polarisation beyond it. The motion and its forces are only those within the cell. By the forces that set off that motion, the phonons' mean energy is 53 meV. That makes the band 0.36 eV wide at half its height in the cold, and 0.41 eV at 300 K. The classical barrier to capture and the Huang–Rhys factor are too sensitive to the small forces that were left on the initial structure to be given. Any error in HSE06's gap passes into these energies. Stiff modes rule the phonons' mean energy, so a Huang–Rhys factor made from it would be a lower bound. In our tests in GaN, this method's emission peaks were 0.15 to 0.9 eV too low.", "Where this defect's charge is +3 or +2, an atom has left its site, or a carrier lies some way off, so the defect has no clear centre. The size correction's point charge is then put at whichever of several places, among the defect's parts, makes the correction largest. One point charge describes so extended a defect only roughly, so those energies and their levels are less sure.", "The size correction reaches 2.0 eV, so the energy at a charge of +3 is less sure. Each charge's spin was chosen at a k-point that splits degenerate levels, and in PBEsol unless another came close there, so a higher one may be the true one. Only the nearest neighbours are listed, so longer bonds may be left out.", "At one or more charges, the potentials at the distant atoms, on which the correction for the supercell's size is aligned, disagree among themselves. So that correction is unusually uncertain there, and the values that it's likeliest to spoil aren't given.", "With two or more holes, this defect may have a lower structure than the search found, since the atoms around it can then bond or move in more ways than were tried. So the values that this is likeliest to change aren't given, and the others are for the structures that were found."]}, "run_times": {"this_property": ["Our DFT code, r²SCAN single point (16 atoms, 48 k-points): 25 s on 4 vCPUs (AMD EPYC 7R43).", "Our DFT code, HSE06 single point (16 atoms, 54 k-points): 64 s on 16 vCPUs (Intel Xeon).", "Our DFT code, r²SCAN single point with band energies (16 atoms, 108 k-points, bands at 4 k-points): 27 s on 4 vCPUs (Intel Xeon Platinum 8488C).", "Our DFT code, r²SCAN DFPT Γ-point phonons, permittivity and Born charges with their ground state (16 atoms, 72 k-points, 294-point k-mesh for the density and further k-points of its own for the field's response): 64 s on 16 vCPUs (AMD EPYC).", "pydefect, finite-size charge corrections, 20 runs: 1 to 4 s each on 4 vCPUs (AMD EPYC), summing to 47 s.", "Its runs, timed or not, include those on the perfect crystal, and any on an element, but not those behind its hull of competing phases."]}}